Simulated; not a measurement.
{"formula": "Rb2AgCaF6", "space_group": "P4/mmm", "property": "relaxed structure and formation energy", "method": {"name": "r²SCAN", "program": "dft", "known_error": "On oxides and halides in our tests, it missed measured formation enthalpies by 0.07 eV per atom and volumes by 1% on average. Its competing phases and elements may have used any of our builds. Put on one zero, their energies agreed within 0.13 meV per atom in nine of ten, but about one magnetic run in fifty ended in another state."}, "notes": ["A learned potential took the relaxation's first steps, and DFT finished it. No distortion of lower symmetry was looked for, except any that an order of spins or orbitals brings, so the crystal may be unstable against one.", "The hull is built from a list of measured and predicted phases of these elements, in the same method. Most of those were relaxed by a learned potential and then loosely by DFT, which in a few left the potential's cell as it was.", "In our tests the cohesive energies of 22 transition metals missed by 0.4 eV per atom on average, and a compound carries its elements' errors in proportion.", "The states at the Fermi level are averaged over about 0.1 eV.", "A label such as F1 counts that element's sites, in the structure's order.", "The formation energy is relative to bcc Rb, fcc Ag, fcc Ca and F₂ molecules.", "Our list of phases has no other structure of this formula, so none was compared.", "Without a U, r²SCAN can turn an insulating oxide or halide with moments into a metal.", "r²SCAN can give a metal moments that are too large, or that the real one lacks, and can choose the wrong order."], "caution": "Some of these results are doubtful; see the notes after them.", "structure": {"cell": {"a": 4.428, "c": 8.747}, "sites": [["Rb", "2g", 0, 0, 0.2388], ["Ag", "1c", 0.5, 0.5, 0], ["Ca", "1d", 0.5, 0.5, 0.5], ["F", "2e", 0, 0.5, 0.5], ["F", "2f", 0, 0.5, 0], ["F", "2h", 0.5, 0.5, 0.245]], "relaxed_in": "r²SCAN", "before_relaxation": {"source": "a calculated one from the Alexandria database", "space_group": "P4/mmm", "cell": {"a": 4.478, "c": 8.972}, "sites": [["Rb", "2g", 0, 0, 0.242], ["Ag", "1c", 0.5, 0.5, 0], ["Ca", "1d", 0.5, 0.5, 0.5], ["F", "2e", 0, 0.5, 0.5], ["F", "2f", 0, 0.5, 0], ["F", "2h", 0.5, 0.5, 0.2476]]}}, "values": {"formation_energy_eV_per_atom": -2.877, "energy_above_hull_meV_per_atom": 16, "cohesive_energy_eV_per_atom": 4.05, "band_gap_eV": 0.0, "states_at_fermi_level_per_eV_per_atom": 0.11, "unenhanced_sommerfeld_coefficient_mJ_per_K2_per_mol_of_atoms": 0.26, "density_g_per_cm3": 4.19, "volume_Å3_per_atom": 17.15, "magnetic_order": "antiferromagnetic", "kind_of_order_is_decided_in_this_method": false, "net_moment_μB_per_formula_unit": 0.0, "dimensions_of_bonding": 3, "is_polar": false, "nearest_neighbours_Å": {"Ag–F": 2.14, "Ca–F": 2.21, "Rb–F": 3.04}, "neighbours": {"Rb": "12 F (4 at 3.04, 4 at 3.13 and 4 at 3.18 Å) [RbF₁₂ cuboctahedron]", "Ag": "6 F (2 at 2.14 and 4 at 2.21 Å) [AgF₆ octahedron]", "Ca": "6 F (4 at 2.21 and 2 at 2.23 Å) [CaF₆ octahedron]", "F1": "2 Ca at 2.21 Å (180° apart) and 4 Rb at 3.18 Å", "F2": "2 Ag at 2.21 Å (180° apart) and 4 Rb at 3.04 Å", "F3": "1 Ag at 2.14 Å, 1 Ca at 2.23 Å and 4 Rb at 3.13 Å"}, "shortest_distances_of_other_pairs_Å": {"Rb–Ag": 3.76, "Rb–Ca": 3.88}, "lowest_mixture_of_other_formulas": [{"formula": "RbAgF3", "space_group": "I4/mcm", "share_of_atoms": 0.5, "formation_energy_eV_per_atom": -2.067, "structure_is_from": "the Materials Project"}, {"formula": "RbCaF3", "space_group": "Pm-3m", "share_of_atoms": 0.5, "formation_energy_eV_per_atom": -3.72, "structure_is_from": "the Materials Project"}], "energy_above_that_mixture_meV_per_atom": 16}, "notes_on_the_results": {"notes": ["Through its 6 F, Ag shares corners with 4 Ag (Ag–F–Ag 180°) and 2 Ca. Through its 6 F, Ca shares corners with 2 Ag and 4 Ca (Ca–F–Ca 180°). That count leaves out Rb.", "The magnetic order is undecided, since the lowest states are too close to rank with confidence.", "Its electrons could fill whole bands, but these overlap the next by at least 1.10 eV."]}, "run_times": {"relaxation_and_ground_state": ["The learned potential PET-MAD, first guess at the structure, which DFT may not use (10 atoms): 16 s on 4 vCPUs (Intel Xeon).", "r²SCAN single point, 10 runs: from 11 s (10 atoms, 192 k-points, light settings) to 47 s (10 atoms, 512 k-points, spin-polarised) on 4 vCPUs (Intel Xeon), summing to 4.3 min.", "r²SCAN single point, 6 runs (spin-polarised): from 13 s (20 atoms, 96 k-points, light settings) to 89 s (40 atoms, 128 k-points) on 16 vCPUs (Intel Xeon), summing to 3.3 min.", "r²SCAN relaxation, 2 runs (spin-polarised): 17 s (10 atoms, 216 k-points, 7 steps) and 62 s (40 atoms, 72 k-points, 5 steps) on 16 vCPUs (Intel Xeon).", "r²SCAN single point with band energies (20 atoms, 256 k-points, bands at 100 k-points, spin-polarised): 51 s on 16 vCPUs (Intel Xeon).", "Together these used 1.8 vCPU-hours."]}}